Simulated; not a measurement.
{"formula": "CuI2Cl", "space_group": "P2_1/m", "property": "effective masses", "method": {"name": "r²SCAN+rVV10 without spin–orbit coupling or phonons, as the bare bands' conductivity masses, averaged over each edge's carriers at 300 K", "program": "The DFT code and BoltzTraP2 26.3.1"}, "notes": ["The layers lie in the ab plane.", "A carrier's mass is the harmonic mean over directions.", "The distance to the next band is the least at one k-point, among the states within 0.1 eV of the edge.", "Spin–orbit coupling on its heavy atoms can change the masses markedly.", "Coordinates of k are in the reciprocal axes of the conventional cell.", "The remaining notes are on the crystal's structure and ground state.", "r²SCAN binds monovalent Cu in halides too weakly against divalent Cu and the metal, by 0.3 to 0.5 eV for each Cu atom in our tests against measurement. So it makes the real CuCl, CuBr and CuI unstable, and halides with less Cu too stable."], "caution": "Some of these results are doubtful; see the notes after them.", "values": {"electron_mass_mₑ": 2.0, "electron_masses_by_direction_mₑ": {"along b": 1.0, "at 13° from [101]": 2.7, "along [10−1]": 6.7}, "electron_mass_within_layers_mₑ": 1.6, "electron_density_of_states_mass_mₑ": 2.7, "effective_density_of_conduction_states_at_300_K_per_cm3": 1.1e+20, "conduction_bottom_at": "zone-boundary point k = (0.5, 0, 0)", "distance_to_the_next_conduction_band_eV": 0.12, "hole_mass_mₑ": 2.4, "hole_masses_by_direction_mₑ": {"at 4° from the normal to the ab plane": 1.5, "at 4° from a": 2.6, "along b": 5.1}, "hole_mass_within_layers_mₑ": 3.4, "hole_density_of_states_mass_mₑ": 2.3, "effective_density_of_valence_states_at_300_K_per_cm3": 8.8e+19, "valence_top_at": "zone-boundary point k = (0, 0, 0.5)", "distance_to_the_next_valence_band_eV": 0.0}, "structure": {"cell": {"a": 3.99, "b": 12.019, "c": 5.002, "beta": 101.77}, "sites": [["Cu", "2e", 0.0881, 0.25, 0.3723], ["I", "4f", 0.1696, 0.0798, 0.6817], ["Cl", "2e", 0.5349, 0.25, 0.1238]], "relaxed_in": "r²SCAN+rVV10", "starting_structure": "a calculated one from the Alexandria database"}, "ground_state": {"method": "r²SCAN+rVV10", "program": "dft", "energy_above_hull_meV_per_atom": 68, "magnetic_order": "none"}, "notes_on_the_results": {"notes": ["The gap of these bands, 0.65 eV, is well under HSE06's with spin–orbit coupling, 1.43, so their edges may be other states than the real ones, or have other shapes.", "The remaining notes are on the crystal's structure and ground state.", "The crystal's relaxation moved far from the starting structure.", "At its size, the gap in r²SCAN+rVV10 is typically 20 to 40% too narrow, by our tests, and can be under half the real one."], "on_the_method": {"known_error": "These bands' gap is far from HSE06's, which our tests don't cover, and a light band's mass can then be off by a factor of two or more."}}, "run_times": {"this_property": ["r²SCAN+rVV10 single point with band energies, 5 runs (8 atoms, 96 k-points): from 14 s (bands at 253 k-points) to 25 s (bands at 284 k-points) on 16 vCPUs (Intel Xeon), summing to 96 s.", "BoltzTraP2, band interpolation and Boltzmann transport (8 atoms, 7 bands, 581 irreducible k-points): 8 s on 4 vCPUs (Intel Xeon).", "Together these used 26 vCPU-minutes."]}}